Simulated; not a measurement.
{"material": "amorphous Nb₅₈Si₄₂ oxide", "nominal_atomic_percent": {"Nb": 17.63, "O": 69.6, "Si": 12.77}, "how_its_cells_were_made": "The learned potential PET-MAD-S 1.6 cooled 6 melts of about 102 atoms (starting temperature 3700 to 4400 K) at 82 to 97 K/ps, with its pressure corrected to DFT's, to 45% of their starting temperature, and then to 300 K in a few ps. VASP, in r²SCAN+rVV10 without spin, then relaxed each glass's atoms and volume at 0 K. Springs kept the hot anions from pairing. So fast a quench leaves more disorder than a real glass has, and the composition may really crystallise or unmix.", "cell": "Number 1 of 6. One cell's values scatter about the glass's.", "atoms_in_the_cell": {"Nb": 18, "O": 71, "Si": 13}, "structure": {"method": "A learned potential's quench, last relaxed in r²SCAN+rVV10 by our DFT code.", "cubic_cell_side_angstrom": 11.403, "positions_angstrom": {"Nb": [[4.73, 3.52, 5.46], [7.7, 3.11, 3.36], [10.31, 5.62, 7.58], [6.52, 8.41, 9.36], [4.6, 0.02, 10.47], [1.59, 4.01, 6.96], [8.76, 10.39, 10.81], [11.23, 0.54, 1.81], [6.5, 6.42, 4.22], [8.73, 9.47, 2.79], [11.07, 10.91, 8.56], [8.19, 8.03, 6.12], [8.4, 0.07, 5.26], [11.18, 7.42, 4.47], [2.33, 1.45, 4.46], [4.21, 6.96, 1.77], [7.55, 0.74, 8.58], [10.53, 2.8, 5.0]], "O": [[8.46, 3.24, 5.56], [6.55, 8.17, 5.33], [1.13, 2.83, 5.44], [7.71, 10.15, 9.04], [8.02, 5.77, 0.11], [1.36, 8.71, 0.29], [6.12, 3.76, 6.75], [3.0, 9.29, 6.83], [8.09, 10.26, 1.16], [7.69, 7.85, 7.91], [5.57, 7.55, 2.92], [2.85, 8.19, 2.43], [10.79, 2.27, 1.2], [1.53, 0.9, 0.93], [3.3, 5.47, 2.39], [1.03, 2.99, 10.6], [0.55, 1.48, 3.56], [0.06, 5.69, 4.59], [0.49, 10.08, 7.11], [7.33, 5.01, 3.24], [1.41, 10.33, 2.28], [7.92, 2.56, 8.16], [10.22, 7.2, 6.58], [10.34, 5.79, 9.44], [8.52, 4.97, 7.56], [9.43, 8.16, 4.24], [8.95, 9.85, 6.09], [10.39, 11.07, 0.42], [10.8, 3.9, 6.68], [3.28, 1.49, 10.23], [0.21, 7.95, 2.64], [7.22, 0.51, 6.56], [1.15, 8.54, 5.16], [3.24, 0.7, 2.95], [0.89, 0.66, 9.38], [5.11, 5.41, 4.8], [5.68, 9.79, 10.49], [8.07, 8.35, 10.79], [10.26, 7.18, 0.21], [5.97, 2.92, 4.2], [1.98, 11.16, 5.26], [4.95, 8.48, 8.3], [5.6, 1.32, 0.11], [8.36, 7.73, 1.93], [1.7, 3.58, 1.66], [6.19, 6.59, 9.89], [8.31, 0.75, 10.4], [10.3, 9.7, 9.72], [1.98, 2.76, 8.27], [9.66, 0.46, 8.02], [2.38, 8.27, 9.2], [10.13, 10.72, 3.01], [1.24, 6.38, 10.61], [3.53, 10.59, 9.08], [3.24, 3.25, 3.76], [5.8, 0.74, 8.99], [5.54, 5.91, 0.9], [6.16, 3.92, 10.82], [3.68, 10.71, 0.67], [3.2, 4.55, 6.34], [4.38, 3.29, 1.33], [3.6, 7.39, 11.37], [10.08, 1.09, 5.48], [7.53, 10.18, 3.93], [3.7, 1.92, 5.78], [0.9, 5.58, 7.68], [9.74, 3.34, 3.44], [8.05, 6.25, 5.35], [8.0, 1.26, 3.78], [11.03, 4.73, 0.44], [7.05, 2.85, 1.62]], "Si": [[2.17, 7.7, 10.69], [7.75, 3.65, 6.98], [8.66, 7.22, 0.44], [11.09, 6.01, 10.87], [3.47, 9.16, 8.36], [1.85, 1.94, 9.7], [3.18, 3.85, 2.25], [1.43, 8.72, 1.91], [5.77, 2.84, 0.6], [6.47, 5.5, 11.07], [0.46, 3.37, 0.65], [2.62, 11.35, 1.66], [1.68, 9.77, 6.05]]}}, "density": {"method": "The volume that VASP's r²SCAN+rVV10 gave after the learned potential's quench.", "known_error": "It was 4% from the measured density (root mean square) in 45 oxide glasses and dense films.", "g_per_cm3": 3.55}, "thermal_conductivity": {"method": "Calculated by the harmonic theory of Allen and Feldman, in r²SCAN+rVV10 without spin, by our plane-wave PAW DFT code. That relaxed the cell's atoms again at its volume, to 0.003 eV/Å, and found its force constants by perturbation theory, at 500 eV and Γ. They were interpolated to 4×4×4 wavevectors, with the long-ranged forces of the Born charges. A mode's diffusivity sums its couplings to the others by the heat flux, and we gave that sum's delta function a Gaussian's standard deviation of 1.2 meV, which is four spacings of the lower half of the modes. The modes have Bose–Einstein statistics, and the structure is frozen at every temperature. Anharmonicity, the long free paths of sound waves, any electrons' heat and a film's interfaces are left out.", "known_error": "It usually reads low, and it failed its check on films. For about 55 bulk oxide glasses at room temperature, it gave a median 0.8 of the measured value, and 0.65 to 1.1 for eight in ten. About a quarter of those were measured as diffusivities, which we multiplied by our own heat capacities. For 19 oxide and nitride films the median was 0.8 too, but that range was 0.5 to 1.6, and it predicted the changes between one laboratory's films no better than assuming none. In–Zn and In–Ga–Zn oxides read 0.45 to 0.75, and no oxide of Hf or Zr could be checked. Other temperatures are nearly unchecked, and the cold values can be much lower still, as Si₃N₄'s was at 100 K.", "at_300_k_w_per_m_k": 0.736, "along_x_y_and_z_at_300_k_w_per_m_k": [0.74, 0.733, 0.736], "by_temperature_w_per_m_k": {"100 K": 0.384, "150 K": 0.519, "200 K": 0.614, "250 K": 0.684, "300 K": 0.736, "400 K": 0.808, "500 K": 0.852, "600 K": 0.88}}, "dielectric_response": {"method": "Perturbation theory in r²SCAN+rVV10 by our DFT code, on a shifted 2×2×2 mesh, with the ions' part from the harmonic modes at Γ. One soft mode can dominate that part in a cell.", "known_error": "These weren't themselves checked against measurements. In 356 oxide cells both constants were a median 2% above those of a method in VASP, whose static constant erred by about 25% against measured oxides. That one was 1.6 to 1.8 times too high for five of nine films with much La or Zr, and only 0.4 to 0.6 of the four highest measured constants, those of Nb₂O₅, SrTa₂O₆, LaLuO₃ and a bismuth borate.", "electronic_dielectric_constant": 3.53, "static_dielectric_constant": 18.2, "mean_born_charges_e": {"Nb": 5.73, "O": -2.16, "Si": 3.89}}, "run_times": ["r²SCAN+rVV10 relaxation, perturbation theory with a field and Allen–Feldman sums in our DFT code (102 atoms): 559 s on 16 vCPUs (AMD EPYC)."]}